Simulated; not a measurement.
{"formula": "GdNi(SO4)(OH)3", "space_group": "Pnma", "property": "dielectric response", "method": {"name": "r²SCAN+U (U = 2.4 eV on Ni) finite displacements for the vibrations and the Born charges, by forces and Berry phases, and HSE06 perturbation theory for the electronic permittivity, at 0 K, in its magnetic order and averaged over that order's domains", "program": "dft", "known_error": "In our tests of this method on magnetic insulators in which HSE06 gave a value, most of them with a U, the electronic permittivity was typically 5% from the measured one (12 crystals, whose mean errors reached 10%), and the static one typically 7% (15, many measured at room temperature, whose mean errors reached 21%), but no tested crystal was molecular or hydrogen-bonded."}, "notes": ["Perturbation theory here doesn't take r²SCAN with spin, so the electronic permittivity is HSE06's, on the same structure.", "Harmonic stretches of bonds to H lie several per cent above the real ones.", "Any group that turns in the real crystal, and would add to the static permittivity, is held here in one orientation.", "The indices and the reflectance, at normal incidence, hold well below the gap and above the vibrations, and the polarisability is by Clausius and Mossotti's relation. A single permittivity is a mean over directions, and the single index and the reflectance follow from the mean electronic permittivity. The principal indices are listed lowest first, and the birefringence is their spread.", "Tensors have x along a and y in the plane of a and b, and a Born tensor is that of the atom at its site's listed position, with a row for each direction of the field. An element's sites are numbered in the structure's order.", "The listed frequencies are harmonic, at Γ and transverse, with each degenerate set given once. Stability away from Γ wasn't calculated.", "The remaining notes are on the crystal's structure and ground state.", "In our tests on oxides, the gap in r²SCAN with a U missed measured ones by 0.5 eV on average, and was about as often too wide as too narrow.", "r²SCAN+U can choose the wrong magnetic order, or give one to a crystal that really has none."], "caution": "The crystal's structure or ground state is in some doubt; see the notes after the results.", "structure": {"cell": {"a": 7.069, "b": 7.233, "c": 10.366}, "sites": [["Gd", "4c", 0.2413, 0.25, 0.197], ["Ni", "4a", 0, 0, 0], ["H", "4c", 0.2273, 0.25, 0.9246], ["H", "8d", 0.0225, 0.0514, 0.7638], ["S", "4c", 0.1221, 0.25, 0.5537], ["O", "4c", 0.0547, 0.25, 0.4173], ["O", "4c", 0.1252, 0.25, 0.9875], ["O", "4c", 0.4636, 0.25, 0.8548], ["O", "8d", 0.0457, 0.5638, 0.8094], ["O", "8d", 0.2378, 0.0818, 0.5753]], "relaxed_in": "r²SCAN+U (U = 2.4 eV on Ni)", "starting_structure": "a measured one from the Crystallography Open Database"}, "values": {"static_permittivity": 8.06, "electronic_permittivity": 2.91, "ionic_permittivity": 5.16, "refractive_index": 1.7, "principal_refractive_indices": [1.695, 1.702, 1.717], "birefringence": 0.022, "reflectance_below_the_gap": 0.068, "electronic_polarisability_Å3_per_formula_unit": 12.3, "static_permittivity_tensor": [[8.0, 0, 0], [0, 8.94, 0], [0, 0, 7.26]], "electronic_permittivity_tensor": [[2.95, 0, 0], [0, 2.87, 0], [0, 0, 2.9]], "born_charges_e": [{"site": "Gd", "mean": 3.88, "tensor": [[4.33, 0, 0.49], [0, 3.52, 0], [0.28, 0, 3.77]]}, {"site": "Ni", "mean": 2.02, "tensor": [[2.03, 0.12, 0.13], [-0.06, 2.02, 0.09], [0.13, 0.24, 2.02]]}, {"site": "H1", "mean": 0.54, "tensor": [[0.89, 0, -0.28], [0, 0.31, 0], [-0.18, 0, 0.43]]}, {"site": "H2", "mean": 0.5, "tensor": [[0.29, 0.05, -0.05], [-0.06, 0.61, -0.24], [0.04, -0.27, 0.6]]}, {"site": "S", "mean": 3.83, "tensor": [[3.65, 0, 0.33], [0, 4.07, 0], [0.2, 0, 3.77]]}, {"site": "O1", "mean": -1.71, "tensor": [[-1.53, 0, -0.66], [0, -0.95, 0], [-0.51, 0, -2.65]]}, {"site": "O2", "mean": -1.49, "tensor": [[-1.38, 0, -0.06], [0, -1.63, 0], [-0.21, 0, -1.47]]}, {"site": "O3", "mean": -1.59, "tensor": [[-1.88, 0, -0.5], [0, -1.23, 0], [-0.38, 0, -1.67]]}, {"site": "O4", "mean": -1.6, "tensor": [[-1.68, 0.03, 0.33], [-0.06, -1.45, 0.3], [0.31, 0.25, -1.67]]}, {"site": "O5", "mean": -1.64, "tensor": [[-1.66, 0.77, -0.02], [0.85, -2.22, 0.28], [-0.06, 0.32, -1.02]]}], "infrared_active_frequencies_cm-1": [87, 90, 95, 134, 136, 141, 150, 160, 162, 166, 177, 179, 180, 191, 195, 240, 243, 249, 263, 265, 286, 294, 316, 358, 379, 383, 405, 407, 432, 439, 442, 462, 469, 478, 481, 485, 493, 595, 595, 614, 632, 638, 762, 763, 770, 852, 891, 917, 945, 947, 960, 996, 997, 1089, 1092, 1111, 1158, 1162, 3576, 3580, 3602, 3630, 3635], "permittivity_that_each_adds": [1.06, 0.16, 0.04, 0.08, 0.47, 0.27, 0.08, 0.05, 0.09, 0.38, 0.01, 0.18, 0.1, 0.14, 0.1, 0.14, 0.09, 0.0, 0.11, 0.01, 0.02, 0.3, 0.0, 0.1, 0.14, 0.08, 0.02, 0.02, 0.07, 0.0, 0.03, 0.01, 0.01, 0.02, 0.01, 0.04, 0.06, 0.0, 0.03, 0.03, 0.03, 0.02, 0.01, 0.09, 0.04, 0.0, 0.0, 0.01, 0.08, 0.02, 0.03, 0.0, 0.0, 0.11, 0.04, 0.07, 0.02, 0.02, 0.0, 0.01, 0.01, 0.0, 0.0], "other_optical_frequencies_cm-1": [56, 69, 74, 77, 83, 104, 108, 113, 116, 131, 134, 136, 138, 146, 153, 171, 171, 180, 184, 192, 210, 211, 216, 220, 244, 261, 264, 271, 283, 289, 321, 332, 340, 345, 346, 351, 356, 400, 406, 422, 428, 436, 441, 456, 457, 458, 468, 475, 493, 496, 499, 505, 596, 597, 612, 624, 624, 628, 633, 760, 761, 778, 781, 785, 857, 893, 905, 911, 917, 943, 950, 953, 964, 966, 995, 996, 1074, 1074, 1104, 1120, 1124, 1139, 1153, 3577, 3581, 3602, 3603, 3603, 3634, 3635], "highest_polar_longitudinal_frequency_cm-1": 3637}, "ground_state": {"method": "r²SCAN+U", "program": "dft", "energy_above_hull_meV_per_atom": 0, "magnetic_order": "antiferromagnetic", "kind_of_order_is_decided_in_this_method": false}, "notes_on_the_results": {"notes": ["Of the 5.16 that the ions add to the mean permittivity, 1.06 comes from the vibration at 87 cm⁻¹ (kinetic energy 39% Gd, 31% O and 20% Ni) and 0.47 from that at 136 cm⁻¹ (53% Gd, 22% O and 20% Ni). The polar vibrations' mean frequency, weighted by what each adds and taken over inverse squares, is 141 cm⁻¹.", "The lowest optical vibration's kinetic energy is 74% Gd and 16% O, and the highest one's 94% H.", "The structure's symmetry forbids piezoelectricity.", "For comparison, the crystal was relaxed again and calculated wholly in PBEsol, with a U of 6.2 eV on Ni. Its volume there is 1.2% smaller. Its gap on the k-mesh is then 2.98 eV. That gives a mean electronic permittivity of 3.27 and a static one of 8.90, with the lowest vibration at 53 cm⁻¹. That relaxation, and any run in PBEsol with phonons or Berry phases, count in this record's times, but not in its values.", "The remaining notes are on the crystal's structure and ground state.", "The magnetic order is undecided, since the lowest states are too close to rank with confidence.", "In rougher runs, whose k-points may differ, another magnetic order lies only 1.9 meV per Gd or Ni atom above the one that is given, and has a gap in r²SCAN+U that is about 0.4 eV narrower."]}, "run_times": {"this_property": ["r²SCAN+U finite-difference Γ-point phonons with their ground state (52 atoms, 24 k-points, spin-polarised): 1.8 h on 16 vCPUs (Intel Xeon).", "r²SCAN+U single point with Berry-phase polarisation, 79 runs (52 atoms, 48 k-points, spin-polarised): 51 s to 4.5 min each on 16 vCPUs, summing to 2.7 h.", "HSE06 single point (52 atoms, 4 k-points, spin-polarised): 29 s on 16 vCPUs (AMD EPYC).", "HSE06 DFPT permittivity and Born charges with their ground state (52 atoms, 4 k-points, further k-points of its own for the field's response, spin-polarised): 9.5 min on 32 vCPUs (Intel Xeon).", "PBEsol+U single point, 2 runs (52 atoms, spin-polarised): 50 s (24 k-points) and 93 s (90 k-points) on 16 vCPUs (Intel Xeon).", "PBEsol+U relaxation (52 atoms, 24 k-points, spin-polarised, 7 steps): 78 s on 16 vCPUs (Intel Xeon).", "PBEsol+U single point with band energies, 2 runs (52 atoms, 90 k-points, spin-polarised): 3.1 min (bands at 57 k-points) and 3.6 min (bands at 48 k-points) on 16 vCPUs (Intel Xeon).", "PBEsol+U DFPT Γ-point phonons, permittivity and Born charges with their ground state (52 atoms, 36 k-points, further k-points of its own for the field's response, spin-polarised): 37 min on 16 vCPUs (Intel Xeon).", "Together these used 89 vCPU-hours."]}}